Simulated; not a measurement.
{"material": "amorphous Nb₂Sr₂O₇ on Si", "family": "amorphous insulators on silicon, germanium and other cubic channels", "design": {"channel": "Si", "host": "Sr", "guest": "Nb", "share": 0.5, "nitrogen": 0}, "what": "one cell of amorphous Nb₂Sr₂O₇", "formula": "Nb18Sr18O63", "method": "Quenched from the melt with the learned potential PET-MAD, which also gave the vibrations, and relaxed with its cell in r²SCAN (our DFT code). The gap with vibrations is from one snapshot, so its difference from the gap at rest is noisy. A gap is at Γ. It passes over one filled level for every 20 anions, and up to as many empty ones that are spread over fewer than ten atoms. Our DFT code is version 0.2.0, and VASP is version 6.6.1, in our patched build r10. PET-MAD gives forces in two ways, as the gradient of its energy and by a quicker direct prediction, which needn't agree with it. This cell was quenched with the gradient, and the glasses in the method's own check against measurements with the direct forces. The optical permittivity is from r²SCAN in VASP.", "check_against_measurements": {"summary": "This method failed its check, against internal photoemission from one group on 12 channels and photoemission from seven groups on silicon. Between channels, a change in the insulator's conduction edge over the channel's valence edge was 0.68 eV off (root mean square), where 0.5 was allowed and predicting no change gives 0.70. A change of insulator was 0.69 eV off for electrons, against 0.64, and 0.87 for holes, against 0.92. Without silica, both were about twice as far off as predicting no change. Against internal photoemission, the conduction edges of insulators other than silica lay 0.5 eV too low on silicon, on average, and 0.5 eV too high on germanium. Barriers for holes were 0.7 eV too high on average, and Al₂O₃'s and HfO₂'s on silicon 0.9 to 2.3 eV too high. Nine of the alloy channels weren't compared, SiGe among them. The channel's gap, which the barrier for electrons subtracts, is unchecked, as are the density, the permittivity and the bonds.", "properties": {}}, "caveats": ["By our own rule, a cell is partly crystallised if its cations' strongest Bragg peak is over half a perfect crystal's. Glassy ones have 0.15 to 0.4 of it, and some lie between.", "The hybrid's gaps of these glasses can miss those of real films by about 2 eV either way. Silica's is 9.9 eV against a measured 8.9 (Afanas'ev and Stesmans, 2000)."], "quench_ps": 14.1, "partly_crystallised": false, "density_g_cm3": 4.266, "optical_permittivity_zz": 3.452, "gap_ev": {"r2scan": 4.098, "hse06": 5.199, "dielectric_dependent_pbe0": 6.341, "dielectric_dependent_pbe0_with_vibrations": 5.439}, "cations": {"Nb": {"anions_around": 5.0, "median_bond_angstrom": 1.906}, "Sr": {"anions_around": 6.778, "median_bond_angstrom": 2.567}}, "largest_force_left_ev_angstrom": 0.054, "structure_from_learned_potential": {"lattice_angstrom": [[11.918, 0.0, 0.0], [0.0, 11.918, 0.0], [0.0, 0.0, 11.918]], "sites_fractional": [["Nb", 0.8651, 0.1219, 0.6911], ["Nb", 0.4882, 0.0671, 0.6246], ["Nb", 0.6327, 0.2968, 0.1332], ["Sr", 0.5524, 0.0168, 0.2249], ["Sr", 0.2645, 0.558, 0.38], ["O", 0.3755, 0.7929, 0.1139], ["O", 0.8428, 0.5052, 0.0217], ["Nb", 0.3467, 0.3932, 0.1615], ["O", 0.3352, 0.4366, 0.5289], ["O", 0.6163, 0.8547, 0.3499], ["O", 0.8501, 0.6532, 0.2234], ["O", 0.1311, 0.5373, 0.5566], ["O", 0.1386, 0.2924, 0.5676], ["Nb", 0.3737, 0.8931, 0.9798], ["O", 0.1068, 0.6812, 0.7257], ["O", 0.294, 0.9452, 0.8468], ["O", 0.6717, 0.3076, 0.2781], ["O", 0.6856, 0.6622, 0.8414], ["Sr", 0.6091, 0.0563, 0.9067], ["O", 0.4548, 0.6395, 0.4218], ["Sr", 0.2377, 0.6381, 0.0676], ["O", 0.1095, 0.8026, 0.5184], ["Nb", 0.6768, 0.7901, 0.973], ["O", 0.9954, 0.1482, 0.7723], ["Sr", 0.5368, 0.702, 0.2189], ["O", 0.7901, 0.4972, 0.4905], ["Sr", 0.4243, 0.8471, 0.4716], ["Sr", 0.1899, 0.116, 0.6779], ["O", 0.3485, 0.04, 0.5652], ["O", 0.6858, 0.4295, 0.8207], ["O", 0.7526, 0.1725, 0.7876], ["O", 0.9124, 0.0473, 0.0435], ["O", 0.6753, 0.5805, 0.3348], ["O", 0.2752, 0.7343, 0.8965], ["O", 0.3875, 0.5353, 0.1986], ["Sr", 0.5054, 0.7369, 0.7397], ["Sr", 0.7327, 0.8668, 0.5245], ["O", 0.0665, 0.0597, 0.5071], ["O", 0.2049, 0.4727, 0.7862], ["O", 0.6408, 0.8756, 0.0983], ["Sr", 0.0067, 0.2458, 0.425], ["O", 0.2117, 0.9169, 0.0703], ["O", 0.9477, 0.4872, 0.7401], ["O", 0.307, 0.3025, 0.7198], ["Nb", 0.9141, 0.6259, 0.0722], ["Nb", 0.2182, 0.8093, 0.773], ["Sr", 0.7991, 0.8591, 0.2291], ["O", 0.63, 0.1508, 0.084], ["Nb", 0.0567, 0.5295, 0.8359], ["O", 0.9706, 0.6308, 0.4272], ["O", 0.9043, 0.8989, 0.405], ["Nb", 0.2569, 0.8723, 0.2184], ["O", 0.835, 0.7658, 0.0222], ["O", 0.9869, 0.1932, 0.2259], ["O", 0.5567, 0.9243, 0.6161], ["O", 0.4635, 0.2898, 0.1755], ["O", 0.605, 0.4243, 0.0432], ["Sr", 0.6996, 0.3014, 0.4719], ["Sr", 0.0976, 0.0368, 0.9469], ["Sr", 0.5189, 0.3305, 0.7223], ["O", 0.4793, 0.1211, 0.7672], ["O", 0.7743, 0.061, 0.2523], ["O", 0.9212, 0.4204, 0.3108], ["O", 0.5619, 0.1852, 0.5551], ["O", 0.8496, 0.9711, 0.6626], ["Nb", 0.05, 0.928, 0.4333], ["Sr", 0.9077, 0.8235, 0.808], ["Nb", 0.8598, 0.1415, 0.1527], ["O", 0.8584, 0.209, 0.5588], ["O", 0.636, 0.687, 0.5762], ["O", 0.4801, 0.5434, 0.8425], ["O", 0.0506, 0.5799, 0.1336], ["O", 0.0092, 0.6542, 0.9255], ["O", 0.2054, 0.2046, 0.9101], ["O", 0.7202, 0.8892, 0.8617], ["O", 0.3683, 0.9406, 0.2985], ["O", 0.0421, 0.4136, 0.9354], ["O", 0.1218, 0.9399, 0.2952], ["Nb", 0.2212, 0.4091, 0.6206], ["Nb", 0.0372, 0.6719, 0.5743], ["Nb", 0.8536, 0.5486, 0.3562], ["Sr", 0.8513, 0.3307, 0.8891], ["O", 0.3203, 0.7933, 0.6578], ["O", 0.2595, 0.4225, 0.0288], ["O", 0.8989, 0.7109, 0.6307], ["O", 0.508, 0.835, 0.914], ["O", 0.4252, 0.3107, 0.913], ["O", 0.2299, 0.3734, 0.2594], ["Nb", 0.6102, 0.5327, 0.9183], ["Nb", 0.2817, 0.3321, 0.8821], ["O", 0.6087, 0.6504, 0.0374], ["Nb", 0.5917, 0.581, 0.4706], ["O", 0.8057, 0.2798, 0.0855], ["Sr", 0.767, 0.5569, 0.6822], ["Sr", 0.0425, 0.3767, 0.1411], ["O", 0.0924, 0.908, 0.7797], ["O", 0.5802, 0.4525, 0.5566], ["O", 0.2309, 0.7301, 0.2712], ["O", 0.4357, 0.0157, 0.039]]}, "structure_after_r2scan": {"lattice_angstrom": [[11.328, 0.245, 0.194], [0.245, 12.115, 0.332], [0.194, 0.332, 12.092]], "sites_fractional": [["Nb", 0.8555, 0.1287, 0.6808], ["Nb", 0.5031, 0.0661, 0.6089], ["Nb", 0.6232, 0.2912, 0.1265], ["Sr", 0.5426, 0.0131, 0.2277], ["Sr", 0.236, 0.5652, 0.3699], ["O", 0.3673, 0.7823, 0.1014], ["O", 0.8426, 0.5146, 0.0364], ["Nb", 0.322, 0.3699, 0.1703], ["O", 0.3139, 0.4077, 0.4856], ["O", 0.6224, 0.8453, 0.3565], ["O", 0.8575, 0.6606, 0.2305], ["O", 0.1498, 0.5466, 0.5723], ["O", 0.131, 0.2943, 0.5975], ["Nb", 0.3612, 0.8997, 0.9762], ["O", 0.1038, 0.6966, 0.7257], ["O", 0.2864, 0.955, 0.8439], ["O", 0.6902, 0.2869, 0.2585], ["O", 0.6954, 0.6837, 0.8482], ["Sr", 0.5882, 0.0716, 0.9071], ["O", 0.439, 0.6361, 0.418], ["Sr", 0.2493, 0.6236, 0.0511], ["O", 0.1242, 0.7966, 0.5064], ["Nb", 0.6796, 0.8038, 0.9798], ["O", 0.9793, 0.1483, 0.7744], ["Sr", 0.5391, 0.7151, 0.2279], ["O", 0.7791, 0.5235, 0.5021], ["Sr", 0.432, 0.8392, 0.4769], ["Sr", 0.2071, 0.1083, 0.686], ["O", 0.3641, 0.0545, 0.5378], ["O", 0.691, 0.4484, 0.8307], ["O", 0.7324, 0.1897, 0.7717], ["O", 0.9126, 0.0342, 0.0853], ["O", 0.6704, 0.5721, 0.3353], ["O", 0.2868, 0.7459, 0.8904], ["O", 0.3529, 0.5097, 0.2048], ["Sr", 0.4996, 0.7496, 0.754], ["Sr", 0.7406, 0.8626, 0.5173], ["O", 0.0796, 0.0554, 0.5125], ["O", 0.2201, 0.469, 0.7902], ["O", 0.6408, 0.8737, 0.1093], ["Sr", 0.0467, 0.2451, 0.4208], ["O", 0.198, 0.921, 0.0645], ["O", 0.9553, 0.5063, 0.7384], ["O", 0.3404, 0.3169, 0.7122], ["Nb", 0.9231, 0.627, 0.0785], ["Nb", 0.2073, 0.8153, 0.7733], ["Sr", 0.8218, 0.8687, 0.2205], ["O", 0.6389, 0.1472, 0.0812], ["Nb", 0.0661, 0.5237, 0.8402], ["O", 0.9856, 0.6233, 0.4333], ["O", 0.9145, 0.908, 0.4016], ["Nb", 0.2483, 0.8586, 0.2069], ["O", 0.8507, 0.7697, 0.0215], ["O", 0.9567, 0.1937, 0.2497], ["O", 0.563, 0.9188, 0.6175], ["O", 0.4561, 0.2725, 0.1841], ["O", 0.5966, 0.4289, 0.0504], ["Sr", 0.7156, 0.3125, 0.4483], ["Sr", 0.0765, 0.0437, 0.9447], ["Sr", 0.5579, 0.3121, 0.7192], ["O", 0.4656, 0.1126, 0.7466], ["O", 0.7484, 0.0529, 0.2667], ["O", 0.9085, 0.421, 0.3308], ["O", 0.601, 0.175, 0.5495], ["O", 0.8389, 0.9823, 0.6549], ["Nb", 0.0641, 0.9347, 0.4323], ["Sr", 0.8981, 0.824, 0.7951], ["Nb", 0.8379, 0.1394, 0.1695], ["O", 0.8724, 0.2203, 0.5526], ["O", 0.606, 0.6826, 0.5797], ["O", 0.4771, 0.5729, 0.8805], ["O", 0.0583, 0.5605, 0.1409], ["O", 0.0365, 0.6428, 0.9364], ["O", 0.2124, 0.2014, 0.8877], ["O", 0.7334, 0.9166, 0.8838], ["O", 0.376, 0.89, 0.2898], ["O", 0.039, 0.4034, 0.9323], ["O", 0.138, 0.9579, 0.2951], ["Nb", 0.2332, 0.402, 0.614], ["Nb", 0.0432, 0.6755, 0.574], ["Nb", 0.8539, 0.558, 0.3638], ["Sr", 0.8572, 0.3216, 0.8737], ["O", 0.315, 0.8196, 0.6584], ["O", 0.2693, 0.3977, 0.0235], ["O", 0.8931, 0.7248, 0.6193], ["O", 0.5146, 0.8493, 0.9175], ["O", 0.4507, 0.2826, 0.9053], ["O", 0.1919, 0.3343, 0.2556], ["Nb", 0.6197, 0.5488, 0.9364], ["Nb", 0.3, 0.322, 0.8763], ["O", 0.6239, 0.6578, 0.0509], ["Nb", 0.582, 0.5774, 0.4748], ["O", 0.8127, 0.274, 0.0683], ["Sr", 0.7634, 0.5744, 0.6881], ["Sr", 0.9964, 0.3688, 0.1399], ["O", 0.0788, 0.9186, 0.7851], ["O", 0.5665, 0.4433, 0.5507], ["O", 0.1882, 0.7267, 0.2476], ["O", 0.4202, 0.0147, 0.0415]]}, "run_times": ["r²SCAN and HSE06 on the channel's crystal in our DFT code (8 atoms): 26 s on 16 vCPUs (Intel Xeon).", "melt and quench of the insulator on the channel with PET-MAD, 10 runs (214 atoms): 796 to 1,332 s each on 16 vCPUs (AMD EPYC, Intel Xeon).", "r²SCAN relaxation of the stack in our DFT code, 10 runs (214 atoms): 146 to 898 s each on 16 vCPUs (AMD EPYC, Intel Xeon).", "melt, quench and vibrations of the glass with PET-MAD, on its energy's gradient, 6 runs (99 atoms): 1,878 to 2,005 s each on 4 vCPUs (Intel Xeon).", "r²SCAN relaxation of the glass in our DFT code, 6 runs (99 atoms): 214 to 676 s each on 16 vCPUs (AMD EPYC).", "levels of the glass in our DFT code, once with HSE06 and twice with dielectric-dependent PBE0, 6 runs (99 atoms): 211 to 441 s each on 16 vCPUs (AMD EPYC, Intel Xeon)."]}